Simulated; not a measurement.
{"formula": "Rb3Ca2Cl2F5", "space_group": "I4/mmm", "property": "refractive index and optical absorption", "method": {"name": "r²SCAN by independent particles, moved to HSE06's gap, without excitons, local fields, phonons or spin–orbit coupling", "program": "dft", "known_error": "In our tests on 54 crystals with direct gaps over 1.2 eV, it missed the refractive index measured below the gap by 3% on average, while Abbe numbers were about a quarter too high, and absorption near the edge was often only half the measured."}, "notes": ["The onsets rest on HSE06's gap, which is too narrow in such halides, and leave out excitons, which lower a real edge and so take back part of that error. In our tests on five, that gap lay from 1.5 eV under the measured edge of absorption to 0.3 above it.", "The remaining notes are on the crystal's structure and ground state.", "The gap of a halide in r²SCAN is typically 25 to 35% too narrow, by our tests."], "caution": "Some of these results are doubtful; see the notes after them.", "structure": {"cell": {"a": 4.509, "c": 25.403}, "sites": [["Rb", "2a", 0, 0, 0], ["Rb", "4e", 0, 0, 0.1738], ["Ca", "4e", 0, 0, 0.4133], ["Cl", "4e", 0, 0, 0.3048], ["F", "2b", 0, 0, 0.5], ["F", "8g", 0, 0.5, 0.0855]], "relaxed_in": "r²SCAN", "starting_structure": "a calculated one from the Alexandria database"}, "values": {"refractive_index_at_long_wavelengths": 1.52, "electronic_permittivity": 2.3, "refractive_index_at_589_nm": 1.53, "refractive_index_at_589_nm_by_polarisation": {"across c": 1.52, "along c": 1.53}, "birefringence_at_long_wavelengths": 0.007, "birefringence_at_589_nm": 0.008, "abbe_number": 67, "onset_of_direct_absorption_at_1_per_μm_eV": 7.02, "onset_above_band_gap_eV": 0.08, "onset_of_direct_absorption_at_10_per_μm_eV": 8.38, "direct_absorption_at_589_nm_per_μm": 0, "efficiency_of_an_ideal_solar_cell_0.5_μm_thick_by_direct_absorption_percent": 0.0}, "ground_state": {"method": "r²SCAN", "program": "dft", "energy_above_hull_meV_per_atom": 34, "magnetic_order": "none"}, "notes_on_the_results": {"notes": ["Every transition is moved up by 0.75 eV, which makes the least direct gap 6.94 eV, as in HSE06. That is also its band gap.", "The transition across r²SCAN's least direct gap, at Γ, is allowed: its Kane energy 2|p|²/m is 1.97 eV, as a mean over polarisations (2.9 across c and 0.00 along c). That is summed over the 2 transitions within about 0.03 eV of the lowest.", "Some polarisation reaches 1 per μm at 6.98 eV, and at 7.32 eV all of them do, a spread of 0.33 eV. By axis, it is first reached at 6.98 eV across c and 7.32 eV along c.", "Up to 14 eV, the mean ε₂, smoothed by 0.1 eV, has peaks of 2.6 at 9.2 eV and 3.5 at 11.6 eV.", "Spin–orbit coupling, which is left out, narrows the band gap by 0.05 eV, and may move the onsets by as much."]}, "run_times": {"this_property": ["HSE06 single point with band energies (12 atoms, 25 k-points, bands at 4 k-points): 15 s on 16 vCPUs (Intel Xeon).", "r²SCAN single point with independent-particle optics (12 atoms, 72 k-points, 111 bands, k·p interpolation between the k-points): 66 s on 4 vCPUs (Intel Xeon).", "r²SCAN single point with independent-particle optics (12 atoms, 72 k-points, 1 k-point for the optics, 42 empty bands): 14 s on 4 vCPUs (Intel Xeon).", "Together these used 9.3 vCPU-minutes."]}}